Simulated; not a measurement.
{"fragment": "CH2CH", "formula": "C2H3", "face": "Rh(111)", "about": "Part of a network of reactions for the thermal atomic layer deposition of Rh on itself. The slab was cut from the crystal at rev-vdW-DF2's lattice (a = 3.811 Å), and is 6.6 Å thick, with its lowest 50% of atoms held. In rev-vdW-DF2's tests of this slab with Cl, CO and an adatom, a finer k-mesh than the energies' moved an energy of adsorption by up to 0.01 eV (0.6%), a wider cell (where the site was the same) by 0.04 eV (2.1%), and more held layers by 0.06 eV (3.0%), where the percentages are of those energies' mean size. The clean slab has no moment in rev-vdW-DF2, but r²SCAN+rVV10 has a magnetic state that is 3 meV an atom lower, which isn't used.", "method": "Plane-wave PAW DFT. rev-vdW-DF2 made the structures and vibrations, from starts that learned potentials proposed, and r²SCAN+rVV10, optB88-vdW and RPBE are single points on those structures. optB88-vdW is close kin to rev-vdW-DF2, so their agreement shows little, and RPBE has no dispersion, so it binds large fragments too weakly. A star marks what is adsorbed. Each fragment is alone in its cell on a clean face, where a film that grows is crowded and rough. Energies are electronic, with no zero-point energy unless they say so. The slab is Rh64, with its lowest 32 atoms held, in a cell of 1.01 nm² by 22.5 Å, with a dipole correction. Its k-mesh is 2×2 shifted for structures and 3×3 shifted for energies, which are extrapolated from a Gaussian smearing of 0.2 eV. Each energy had a search for lower electronic states. rev-vdW-DF2's also tested for a magnet, and the other methods have spin only where it found one. Free molecules and solids were relaxed in rev-vdW-DF2 too, in cells and meshes of their own, and each method has one cutoff for them and the slab. Atoms count as bonded within 1.22 times the sum of their covalent radii plus 0.1 Å, and hollows of different stacking aren't told apart. Wavenumbers are with the slab held still, so by the reduced mass the stretch of a bond to one of its atoms is too low, by up to about half where that atom is much the lighter.", "search": "The learned potential PET-MAD relaxed 40 starts, which were made by docking it at random sites. It then tried 16 changes to the lowest. Another learned potential relaxed 96 more starts. DFT relaxed 4 of the proposed structures.", "known_errors": ["Against 9 binding energies of H, O and small molecules on Ru, Rh and Ir, derived from measurements, the mean absolute error was 0.33 eV (29% of the mean size) in rev-vdW-DF2, 0.49 (43%) in r²SCAN+rVV10, 0.33 (29%) in optB88-vdW and 0.29 (25%) in RPBE. In rev-vdW-DF2, all of them were too strong. RPBE's error is mostly that of NH₃ and two alkanes, which it binds too weakly or not at all. In rev-vdW-DF2, 7 differences between them of over 0.2 eV (0.61 on average) were 25% off, and 100% had the right sign. So rev-vdW-DF2 missed our pass mark (0.2 eV and 25%, with differences under 50% off and 85% right in sign). Trends between faces are barely tested. No measured case had a halogen, a precursor or a large ligand, or was on Mo or a compound.", "A random 75 early fragments were searched again, about three times as hard and from another seed. In rev-vdW-DF2 that found a state over 0.1 eV lower (3% of a mean formation energy) in 6 of them, by at most 0.8 eV. The larger ones among them had had about 50 to 65 starts on PET-MAD, where later ones have 112."], "formation_energy_eV": {"reaction": "2 CH4(g) → CH2CH* + 2.5 H2(g)", "rev-vdW-DF2": 1.54, "r²SCAN+rVV10": 1.58, "optB88-vdW": 1.63, "RPBE": 2.41, "range": "0.87 eV, 49% of their mean size (0.09 eV without RPBE)", "signs": "agree"}, "in_rev-vdW-DF2": {"bonded": "C to 3 Rh; H to 1 Rh; C to 1 Rh", "bonds_to_the_slab_Å": {"C1–Rh(s)": [2.0, 2.14, 2.23], "H2–Rh(s)": [1.92], "C3–Rh(s)": [2.16]}, "own_bonds_Å": {"C1–H2": 1.17, "C1–C3": 1.43, "C3–H4": 1.1, "C3–H5": 1.09}, "bader_charge_e": -0.24, "bader_charges_e": {"C1": -0.3, "H2": 0.03, "C3": -0.08, "H4": 0.05, "H5": 0.06}, "work_function_eV": {"clean": 5.43, "with_it": 5.03}, "d_band_centre_of_the_bonded_atoms_when_clean_eV": -1.77, "largest_move_of_a_slab_atom_Å": 0.13, "wavenumbers_cm-1": "129 222 302 361 467 640 713 896 935 1178 1192 1410 2302 2991 3069", "poses_and_their_eV_above_it_on_the_structures_mesh": [["C to 3 Rh; H to 1 Rh; C to 1 Rh", 0.0], ["C to 3 Rh; H to 1 Rh; C to 1 Rh", 0.02], ["C to 2 Rh; C to 1 Rh", 0.04], ["C to 2 Rh (×2); H to 1 Rh", 0.08]], "structure_Å": "C1 0.00 0.00 1.48; H2 0.09 -1.10 1.86; C3 -0.95 0.77 2.21; H4 -1.66 0.27 2.88; H5 -0.72 1.81 2.48; Rh(s) -0.07 -1.70 0.05; Rh(s) -1.48 0.71 0.12; Rh(s) 1.28 0.67 0.10"}, "run_times": ["a search for a fragment's poses with the learned potential PET-MAD (69 atoms): 89 s on 16 vCPUs (AMD EPYC).", "relaxations with a learned potential, and not DFT (69 atoms): 9 s on one shared H100.", "rev-vdW-DF2 relaxation of a slab, 5 runs (64 to 69 atoms): 27 to 73 s each on 16 vCPUs (AMD EPYC).", "rev-vdW-DF2 single point on a slab, with a search for lower electronic states, 3 runs (64 to 69 atoms): 21 to 254 s each on 16 vCPUs (AMD EPYC).", "r²SCAN+rVV10 single point on a slab, with a search for lower electronic states, 2 runs (64 to 69 atoms): 103 to 133 s each on 16 vCPUs (AMD EPYC).", "optB88-vdW single point on a slab, with a search for lower electronic states, 2 runs (64 to 69 atoms): 41 to 43 s each on 16 vCPUs (AMD EPYC).", "RPBE single point on a slab, with a search for lower electronic states, 2 runs (64 to 69 atoms): 26 to 36 s each on 16 vCPUs (AMD EPYC).", "rev-vdW-DF2 force constants of an adsorbate by finite differences in the DFT code (69 atoms): 343 s on 16 vCPUs (AMD EPYC)."]}